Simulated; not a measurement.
{"material": "amorphous Ti₀.₈Hf₀.₂O₁.₂₂N₀.₅₂ on GaN", "family": "amorphous insulators on GaN and silicon carbide", "design": {"channel": "GaN", "host": "Ti", "guest": "Hf", "share": 0.2, "nitrogen": 0.3}, "what": "one periodic stack of amorphous Ti₀.₈Hf₀.₂O₁.₂₂N₀.₅₂ and GaN(0001), with two interfaces", "formula": "Ga120Hf8Ti33H18N144O55", "method": "Quenched from the melt with the learned potential PET-MAD, and partly relaxed in r²SCAN with the channel's inner planes held. The barriers use this stack's line-up, HSE06 edges for the channel, and dielectric-dependent PBE0 edges for the vibrating glass. The channel is two mirrored halves, whose backs are capped with hydrogen and face each other across a gap.", "check_against_measurements": {"summary": "Barriers for holes were compared with 18 photoemission values from three groups, mostly of simple oxides on GaN. A change of insulator within one group's values was 0.63 eV off, against 1.03 eV for predicting no change, but among the metal oxides alone it was hardly better than predicting no change. Barriers for electrons failed the same check (1.6 eV off, no better than no change), and oxynitrides, the interface's own dipole and the other properties are unchecked.", "properties": {"barrier for holes": {"bar": "missed, with an error in a change of 0.63 eV, where 0.5 was allowed and predicting no change gives 1.03", "least_change_taken_as_resolved": "0.65 eV"}}, "failed": {"barrier for electrons": "an error in a change of 1.63 eV, against a bar of 0.50 and 1.60 for predicting no change"}}, "known_limit": "Against 12 measured cases on GaN and SiC, ten of this method's conduction edges were within about 0.8 eV, as often high as low. MgO's was about 3 eV too low, and that of an oxide of Al and Ti 1.5 eV too high. So a change in the barrier for electrons between insulators was no better than predicting none.", "caveats": ["By our own rule, a cell is partly crystallised if its cations' strongest Bragg peak is over half a perfect crystal's. Glassy ones have 0.15 to 0.4 of it, and some lie between.", "The hybrid's gaps of these glasses can miss those of real films by about 2 eV either way. Silica's is 9.9 eV against a measured 8.9 (Afanas'ev and Stesmans, 2000), and MgO's barriers on GaN are 2.3 eV for holes and 0.1 for electrons, against a measured 1.2 and 2.8 (Supardan and colleagues, 2019)."], "against_photoemission": "This very pair wasn't compared. In the check's TiO₂ on GaN, the insulator's conduction edge over the channel's valence edge is 0.53 eV above one group's measured value, and the barrier for holes is 0.34 eV above one group's measured value. Nitrogen moves the valence edge, and this design may miss by another amount.", "quench_ps": 13.8, "partly_crystallised": false, "strongest_bragg_peak_of_the_cations": 0.236, "barriers_ev": {"electrons": 0.088, "holes": 0.138}, "r2scan_gap_at_one_k_point_ev": 1.884, "largest_force_left_ev_angstrom": 0.071, "structure_from_learned_potential": {"lattice_angstrom": [[9.567, 5.524, 0.0], [-9.567, 5.524, 0.0], [0.0, 0.0, 44.302]], "sites_fractional": [["Ga", 0.0006, 0.4972, 0.6304], ["Ga", 0.1692, 0.8319, 0.6339], ["Ga", 0.9992, 0.9988, 0.6327], ["Ga", 0.1673, 0.3311, 0.6337], ["Ga", 0.3329, 0.6651, 0.6329], ["Ga", 0.3325, 0.1589, 0.6353], ["Ga", 0.4998, 0.4983, 0.6334], ["Ga", 0.6679, 0.8306, 0.6315], ["Ga", 0.5004, 0.9979, 0.6339], ["Ga", 0.6687, 0.3284, 0.6348], ["Ga", 0.8304, 0.6592, 0.6336], ["Ga", 0.834, 0.1641, 0.6338], ["N", 0.1659, 0.6659, 0.6179], ["N", 0.3342, 0.9974, 0.6189], ["N", 0.1691, 0.1644, 0.6192], ["N", 0.3333, 0.4971, 0.6185], ["N", 0.5011, 0.8321, 0.6192], ["N", 0.4996, 0.3287, 0.6212], ["N", 0.6669, 0.663, 0.6183], ["N", 0.8335, 0.9986, 0.618], ["N", 0.6674, 0.1634, 0.6189], ["N", 0.832, 0.4954, 0.6186], ["N", 0.9986, 0.8291, 0.6206], ["N", 0.0006, 0.3296, 0.6182], ["Ga", 0.1669, 0.6671, 0.5743], ["Ga", 0.3335, 0.9999, 0.575], ["Ga", 0.1676, 0.1668, 0.5751], ["Ga", 0.3333, 0.4995, 0.5748], ["Ga", 0.5, 0.8335, 0.5748], ["Ga", 0.4998, 0.3323, 0.5758], ["Ga", 0.6666, 0.6659, 0.5745], ["Ga", 0.8335, 0.0004, 0.5744], ["Ga", 0.667, 0.1664, 0.5751], ["Ga", 0.8326, 0.4991, 0.5745], ["Ga", 1.0, 0.8326, 0.5754], ["Ga", 0.0001, 0.3323, 0.5744], ["N", 0.0, 0.5, 0.5602], ["N", 0.1667, 0.8333, 0.5602], ["N", 0.0, 0.0, 0.5602], ["N", 0.1667, 0.3333, 0.5602], ["N", 0.3333, 0.6667, 0.5602], ["N", 0.3333, 0.1667, 0.5602], ["N", 0.5, 0.5, 0.5602], ["N", 0.6667, 0.8333, 0.5602], ["N", 0.5, 0.0, 0.5602], ["N", 0.6667, 0.3333, 0.5602], ["N", 0.8333, 0.6667, 0.5602], ["N", 0.8333, 0.1667, 0.5602], ["Ga", 0.0, 0.5, 0.5161], ["Ga", 0.1667, 0.8333, 0.5161], ["Ga", 0.0, 0.0, 0.5161], ["Ga", 0.1667, 0.3333, 0.5161], ["Ga", 0.3333, 0.6667, 0.5161], ["Ga", 0.3333, 0.1667, 0.5161], ["Ga", 0.5, 0.5, 0.5161], ["Ga", 0.6667, 0.8333, 0.5161], ["Ga", 0.5, 0.0, 0.5161], ["Ga", 0.6667, 0.3333, 0.5161], ["Ga", 0.8333, 0.6667, 0.5161], ["Ga", 0.8333, 0.1667, 0.5161], ["N", 0.1667, 0.6667, 0.5016], ["N", 0.3333, 1.0, 0.5016], ["N", 0.1667, 0.1667, 0.5016], ["N", 0.3333, 0.5, 0.5016], ["N", 0.5, 0.8333, 0.5016], ["N", 0.5, 0.3333, 0.5016], ["N", 0.6667, 0.6667, 0.5016], ["N", 0.8333, 1.0, 0.5016], ["N", 0.6667, 0.1667, 0.5016], ["N", 0.8333, 0.5, 0.5016], ["N", 0.0, 0.8333, 0.5016], ["N", 1.0, 0.3333, 0.5016], ["Ga", 0.1667, 0.6667, 0.4574], ["Ga", 0.3333, 1.0, 0.4574], ["Ga", 0.1667, 0.1667, 0.4574], ["Ga", 0.3333, 0.5, 0.4574], ["Ga", 0.5, 0.8333, 0.4574], ["Ga", 0.5, 0.3333, 0.4574], ["Ga", 0.6667, 0.6667, 0.4574], ["Ga", 0.8333, 1.0, 0.4574], ["Ga", 0.6667, 0.1667, 0.4574], ["Ga", 0.8333, 0.5, 0.4574], ["Ga", 0.0, 0.8333, 0.4574], ["Ga", 1.0, 0.3333, 0.4574], ["N", 0.0, 0.5, 0.443], ["N", 0.1667, 0.8333, 0.443], ["N", 0.0, 0.0, 0.443], ["N", 0.1667, 0.3333, 0.443], ["N", 0.3333, 0.6667, 0.443], ["N", 0.3333, 0.1667, 0.443], ["N", 0.5, 0.5, 0.443], ["N", 0.6667, 0.8333, 0.443], ["N", 0.5, 0.0, 0.443], ["N", 0.6667, 0.3333, 0.443], ["N", 0.8333, 0.6667, 0.443], ["N", 0.8333, 0.1667, 0.443], ["Ga", 0.0, 0.5, 0.3988], ["Ga", 0.1667, 0.8333, 0.3988], ["Ga", 0.0, 0.0, 0.3988], ["Ga", 0.1667, 0.3333, 0.3988], ["Ga", 0.3333, 0.6667, 0.3988], ["Ga", 0.3333, 0.1667, 0.3988], ["Ga", 0.5, 0.5, 0.3988], ["Ga", 0.6667, 0.8333, 0.3988], ["Ga", 0.5, 0.0, 0.3988], ["Ga", 0.6667, 0.3333, 0.3988], ["Ga", 0.8333, 0.6667, 0.3988], ["Ga", 0.8333, 0.1667, 0.3988], ["N", 0.1667, 0.6667, 0.3844], ["N", 0.3333, 1.0, 0.3844], ["N", 0.1667, 0.1667, 0.3844], ["N", 0.3333, 0.5, 0.3844], ["N", 0.5, 0.8333, 0.3844], ["N", 0.5, 0.3333, 0.3844], ["N", 0.6667, 0.6667, 0.3844], ["N", 0.8333, 1.0, 0.3844], ["N", 0.6667, 0.1667, 0.3844], ["N", 0.8333, 0.5, 0.3844], ["N", 0.0, 0.8333, 0.3844], ["N", 1.0, 0.3333, 0.3844], ["H", 0.3333, 1.0, 0.3614], ["H", 0.1667, 0.1667, 0.3614], ["H", 0.3333, 0.5, 0.3614], ["H", 0.5, 0.8333, 0.3614], ["H", 0.6667, 0.6667, 0.3614], ["H", 0.6667, 0.1667, 0.3614], ["H", 0.8333, 0.5, 0.3614], ["H", 0.0, 0.8333, 0.3614], ["H", 1.0, 0.3333, 0.3614], ["Ga", 0.9962, 0.5037, 0.998], ["Ga", 0.1717, 0.8366, 0.9971], ["Ga", 0.0068, 0.0139, 0.9981], ["Ga", 0.1682, 0.3446, 0.0004], ["Ga", 0.3368, 0.6716, 0.0009], ["Ga", 0.3321, 0.1686, 0.0005], ["Ga", 0.4998, 0.5056, 0.0038], ["Ga", 0.6728, 0.8447, 0.9967], ["Ga", 0.4997, 0.0049, 0.0004], ["Ga", 0.6674, 0.3411, 0.002], ["Ga", 0.8406, 0.6776, 0.9985], ["Ga", 0.836, 0.1762, 0.0014], ["N", 0.1658, 0.6672, 0.0133], ["N", 0.3323, 0.0019, 0.0146], ["N", 0.1702, 0.1779, 0.0146], ["N", 0.3352, 0.5075, 0.0164], ["N", 0.5058, 0.8396, 0.0139], ["N", 0.4989, 0.3362, 0.0158], ["N", 0.6718, 0.6763, 0.0123], ["N", 0.8363, 0.0068, 0.0136], ["N", 0.6663, 0.172, 0.0141], ["N", 0.8352, 0.5089, 0.0143], ["N", 0.0076, 0.8454, 0.0128], ["N", 0.9999, 0.3418, 0.0152], ["Ga", 0.1661, 0.6665, 0.0579], ["Ga", 0.3325, 0.9995, 0.0585], ["Ga", 0.1669, 0.168, 0.0585], ["Ga", 0.3328, 0.5007, 0.0597], ["Ga", 0.5016, 0.834, 0.0582], ["Ga", 0.4993, 0.3328, 0.0594], ["Ga", 0.6687, 0.6693, 0.0579], ["Ga", 0.8339, 0.0004, 0.058], ["Ga", 0.6665, 0.1669, 0.0587], ["Ga", 0.8346, 0.5018, 0.0585], ["Ga", 0.002, 0.8357, 0.0575], ["Ga", 0.0003, 0.335, 0.0588], ["N", 0.0, 0.5, 0.0731], ["N", 0.1667, 0.8333, 0.0731], ["N", 0.0, 0.0, 0.0731], ["N", 0.1667, 0.3333, 0.0731], ["N", 0.3333, 0.6667, 0.0731], ["N", 0.3333, 0.1667, 0.0731], ["N", 0.5, 0.5, 0.0731], ["N", 0.6667, 0.8333, 0.0731], ["N", 0.5, 0.0, 0.0731], ["N", 0.6667, 0.3333, 0.0731], ["N", 0.8333, 0.6667, 0.0731], ["N", 0.8333, 0.1667, 0.0731], ["Ga", 0.0, 0.5, 0.1172], ["Ga", 0.1667, 0.8333, 0.1172], ["Ga", 0.0, 0.0, 0.1172], ["Ga", 0.1667, 0.3333, 0.1172], ["Ga", 0.3333, 0.6667, 0.1172], ["Ga", 0.3333, 0.1667, 0.1172], ["Ga", 0.5, 0.5, 0.1172], ["Ga", 0.6667, 0.8333, 0.1172], ["Ga", 0.5, 0.0, 0.1172], ["Ga", 0.6667, 0.3333, 0.1172], ["Ga", 0.8333, 0.6667, 0.1172], ["Ga", 0.8333, 0.1667, 0.1172], ["N", 0.1667, 0.6667, 0.1317], ["N", 0.3333, 1.0, 0.1317], ["N", 0.1667, 0.1667, 0.1317], ["N", 0.3333, 0.5, 0.1317], ["N", 0.5, 0.8333, 0.1317], ["N", 0.5, 0.3333, 0.1317], ["N", 0.6667, 0.6667, 0.1317], ["N", 0.8333, 1.0, 0.1317], ["N", 0.6667, 0.1667, 0.1317], ["N", 0.8333, 0.5, 0.1317], ["N", 0.0, 0.8333, 0.1317], ["N", 1.0, 0.3333, 0.1317], ["Ga", 0.1667, 0.6667, 0.1759], ["Ga", 0.3333, 1.0, 0.1759], ["Ga", 0.1667, 0.1667, 0.1759], ["Ga", 0.3333, 0.5, 0.1759], ["Ga", 0.5, 0.8333, 0.1759], ["Ga", 0.5, 0.3333, 0.1759], ["Ga", 0.6667, 0.6667, 0.1759], ["Ga", 0.8333, 1.0, 0.1759], ["Ga", 0.6667, 0.1667, 0.1759], ["Ga", 0.8333, 0.5, 0.1759], ["Ga", 0.0, 0.8333, 0.1759], ["Ga", 1.0, 0.3333, 0.1759], ["N", 0.0, 0.5, 0.1903], ["N", 0.1667, 0.8333, 0.1903], ["N", 0.0, 0.0, 0.1903], ["N", 0.1667, 0.3333, 0.1903], ["N", 0.3333, 0.6667, 0.1903], ["N", 0.3333, 0.1667, 0.1903], ["N", 0.5, 0.5, 0.1903], ["N", 0.6667, 0.8333, 0.1903], ["N", 0.5, 0.0, 0.1903], ["N", 0.6667, 0.3333, 0.1903], ["N", 0.8333, 0.6667, 0.1903], ["N", 0.8333, 0.1667, 0.1903], ["Ga", 0.0, 0.5, 0.2345], ["Ga", 0.1667, 0.8333, 0.2345], ["Ga", 0.0, 0.0, 0.2345], ["Ga", 0.1667, 0.3333, 0.2345], ["Ga", 0.3333, 0.6667, 0.2345], ["Ga", 0.3333, 0.1667, 0.2345], ["Ga", 0.5, 0.5, 0.2345], ["Ga", 0.6667, 0.8333, 0.2345], ["Ga", 0.5, 0.0, 0.2345], ["Ga", 0.6667, 0.3333, 0.2345], ["Ga", 0.8333, 0.6667, 0.2345], ["Ga", 0.8333, 0.1667, 0.2345], ["N", 0.1667, 0.6667, 0.2489], ["N", 0.3333, 1.0, 0.2489], ["N", 0.1667, 0.1667, 0.2489], ["N", 0.3333, 0.5, 0.2489], ["N", 0.5, 0.8333, 0.2489], ["N", 0.5, 0.3333, 0.2489], ["N", 0.6667, 0.6667, 0.2489], ["N", 0.8333, 1.0, 0.2489], ["N", 0.6667, 0.1667, 0.2489], ["N", 0.8333, 0.5, 0.2489], ["N", 0.0, 0.8333, 0.2489], ["N", 1.0, 0.3333, 0.2489], ["H", 0.3333, 1.0, 0.272], ["H", 0.1667, 0.1667, 0.272], ["H", 0.3333, 0.5, 0.272], ["H", 0.5, 0.8333, 0.272], ["H", 0.6667, 0.6667, 0.272], ["H", 0.6667, 0.1667, 0.272], ["H", 0.8333, 0.5, 0.272], ["H", 0.0, 0.8333, 0.272], ["H", 1.0, 0.3333, 0.272], ["N", 0.9657, 0.7414, 0.7665], ["Ti", 0.8283, 0.9917, 0.6968], ["N", 0.6459, 0.1262, 0.8602], ["O", 0.2335, 0.7887, 0.891], ["O", 0.288, 0.3271, 0.7291], ["O", 0.7729, 0.3127, 0.9029], ["O", 0.3787, 0.1011, 0.8907], ["O", 0.5053, 0.5248, 0.6751], ["N", 0.7117, 0.0229, 0.7276], ["O", 0.3037, 0.1215, 0.6776], ["O", 0.7935, 0.6156, 0.6752], ["N", 0.2004, 0.5243, 0.9059], ["N", 0.4966, 0.0629, 0.7989], ["Ti", 0.8924, 0.6215, 0.8588], ["O", 0.7561, 0.1909, 0.7807], ["Ti", 0.1824, 0.324, 0.882], ["O", 0.0599, 0.9803, 0.7943], ["O", 0.7012, 0.8307, 0.6732], ["Ti", 0.3709, 0.5448, 0.8329], ["O", 0.8463, 0.6869, 0.8169], ["N", 0.029, 0.0699, 0.9559], ["Ti", 0.1851, 0.1202, 0.9312], ["O", 0.945, 0.2979, 0.7314], ["O", 0.7092, 0.8852, 0.9539], ["Ti", 0.1677, 0.6542, 0.695], ["Ti", 0.8691, 0.1503, 0.7558], ["Ti", 0.6284, 0.1338, 0.7036], ["O", 0.2475, 0.2168, 0.8152], ["O", 0.1869, 0.8259, 0.6756], ["N", 0.0251, 0.8194, 0.8559], ["O", 0.2291, 0.7869, 0.7293], ["Ti", 0.6416, 0.8235, 0.9148], ["Hf", 0.5693, 0.2504, 0.8766], ["O", 0.1784, 0.5232, 0.7216], ["Hf", 0.629, 0.8219, 0.751], ["O", 0.6488, 0.3649, 0.9607], ["O", 0.4095, 0.2287, 0.774], ["Ti", 0.0017, 0.3343, 0.6925], ["O", 0.6779, 0.4073, 0.7809], ["Ti", 0.6762, 0.6655, 0.6984], ["N", 0.8954, 0.2176, 0.8355], ["Ti", 0.1883, 0.6142, 0.8679], ["O", 0.0355, 0.5132, 0.7853], ["Ti", 0.0398, 0.4034, 0.9344], ["O", 0.4644, 0.485, 0.9623], ["O", 0.8294, 0.9602, 0.7759], ["Ti", 0.0785, 0.6592, 0.7581], ["Ti", 0.6748, 0.0957, 0.819], ["N", 0.0918, 0.9342, 0.9103], ["Ti", 0.0608, 0.8297, 0.8098], ["O", 0.4768, 0.9805, 0.9591], ["Ti", 0.8229, 0.1783, 0.8773], ["O", 0.7008, 0.5456, 0.7282], ["O", 0.4982, 0.268, 0.8376], ["Ti", 0.3951, 0.8552, 0.8014], ["O", 0.8536, 0.2063, 0.9597], ["O", 0.501, 0.0141, 0.6756], ["O", 0.2037, 0.7942, 0.7919], ["O", 0.3637, 0.497, 0.794], ["Hf", 0.1673, 0.1565, 0.7005], ["O", 0.9454, 0.4877, 0.9548], ["O", 0.5671, 0.6572, 0.8439], ["O", 0.9633, 0.5721, 0.7236], ["Ti", 0.0153, 0.4146, 0.821], ["Ti", 0.4735, 0.3433, 0.9433], ["N", 0.8051, 0.824, 0.7247], ["Hf", 0.2762, 0.3147, 0.7745], ["O", 0.5212, 0.6624, 0.7221], ["O", 0.3747, 0.6917, 0.9583], ["N", 0.1648, 0.3276, 0.6772], ["O", 0.7502, 0.7423, 0.8888], ["O", 0.293, 0.3209, 0.9178], ["Ti", 0.7753, 0.4471, 0.9267], ["N", 0.5929, 0.4112, 0.909], ["O", 0.447, 0.8005, 0.7698], ["Ti", 0.9603, 0.9143, 0.7509], ["O", 0.5106, 0.6197, 0.9113], ["Ti", 0.3648, 0.8383, 0.9368], ["O", 0.9973, 0.0165, 0.6744], ["N", 0.3125, 0.6537, 0.6745], ["N", 0.8436, 0.1649, 0.6771], ["O", 0.71, 0.3053, 0.7303], ["Ti", 0.5831, 0.555, 0.8801], ["Hf", 0.7173, 0.7895, 0.8168], ["Ti", 0.025, 0.7558, 0.9326], ["O", 0.0016, 0.4904, 0.6732], ["N", 0.1719, 0.4122, 0.9605], ["Hf", 0.0373, 0.1335, 0.8229], ["O", 0.6155, 0.91, 0.8162], ["Hf", 0.9361, 0.9273, 0.8801], ["O", 0.6859, 0.3188, 0.6764], ["Ti", 0.3743, 0.143, 0.8135], ["O", 0.2584, 0.9728, 0.8338], ["N", 0.1021, 0.1416, 0.8689], ["Ti", 0.7893, 0.471, 0.7056], ["Ti", 0.2991, 0.9664, 0.7094], ["O", 0.3896, 0.4381, 0.8653], ["O", 0.9897, 0.0892, 0.729], ["N", 0.6529, 0.6791, 0.7784], ["Ti", 0.2185, 0.9371, 0.8767], ["O", 0.8777, 0.9494, 0.8379], ["N", 0.4724, 0.0828, 0.7304], ["Ti", 0.331, 0.5233, 0.9355], ["O", 0.7027, 0.4969, 0.8596], ["O", 0.9147, 0.6066, 0.9033], ["Hf", 0.3363, 0.5135, 0.7011], ["O", 0.1616, 0.996, 0.7283], ["Ti", 0.8886, 0.0928, 0.9366], ["Ti", 0.7565, 0.5916, 0.7735], ["O", 0.8736, 0.6991, 0.957], ["N", 0.7941, 0.001, 0.8977], ["O", 0.4989, 0.8523, 0.9081], ["N", 0.3338, 0.1649, 0.9573], ["N", 0.183, 0.8012, 0.9549], ["O", 0.3375, 0.7032, 0.8372], ["N", 0.0094, 0.545, 0.8489], ["Ti", 0.5817, 0.2188, 0.7641], ["N", 0.9952, 0.252, 0.9079], ["O", 0.0648, 0.2461, 0.7831], ["N", 0.1717, 0.4358, 0.8451]]}, "structure_after_r2scan": {"lattice_angstrom": [[9.567, 5.524, 0.0], [-9.567, 5.524, 0.0], [0.0, 0.0, 44.302]], "sites_fractional": [["Ga", 0.0006, 0.4966, 0.6307], ["Ga", 0.1695, 0.831, 0.6343], ["Ga", 0.9996, 0.9982, 0.6328], ["Ga", 0.1675, 0.3305, 0.6344], ["Ga", 0.3321, 0.663, 0.6334], ["Ga", 0.3321, 0.1586, 0.6354], ["Ga", 0.4993, 0.4977, 0.6342], ["Ga", 0.6682, 0.8289, 0.6318], ["Ga", 0.4999, 0.9971, 0.6339], ["Ga", 0.6685, 0.3274, 0.6348], ["Ga", 0.8296, 0.6575, 0.6337], ["Ga", 0.832, 0.1614, 0.6336], ["N", 0.166, 0.6652, 0.618], ["N", 0.3336, 0.9965, 0.619], ["N", 0.1691, 0.164, 0.6193], ["N", 0.3332, 0.496, 0.6188], ["N", 0.501, 0.8308, 0.6196], ["N", 0.4997, 0.3285, 0.6213], ["N", 0.6664, 0.6614, 0.6184], ["N", 0.8334, 0.9967, 0.618], ["N", 0.6664, 0.1623, 0.6187], ["N", 0.8319, 0.4944, 0.6186], ["N", 0.9986, 0.8281, 0.6208], ["N", 0.0003, 0.3287, 0.6185], ["Ga", 0.1669, 0.667, 0.5745], ["Ga", 0.3335, 0.9999, 0.5751], ["Ga", 0.1676, 0.167, 0.5752], ["Ga", 0.3331, 0.4993, 0.575], ["Ga", 0.5, 0.8333, 0.5751], ["Ga", 0.4998, 0.3325, 0.576], ["Ga", 0.6665, 0.6657, 0.5746], ["Ga", 0.8335, 0.0002, 0.5745], ["Ga", 0.6668, 0.1663, 0.575], ["Ga", 0.8326, 0.499, 0.5747], ["Ga", 0.9999, 0.8324, 0.5756], ["Ga", 0.0003, 0.3323, 0.5747], ["N", 0.0, 0.5, 0.5602], ["N", 0.1667, 0.8333, 0.5602], ["N", 0.0, 0.0, 0.5602], ["N", 0.1667, 0.3333, 0.5602], ["N", 0.3333, 0.6667, 0.5602], ["N", 0.3333, 0.1667, 0.5602], ["N", 0.5, 0.5, 0.5602], ["N", 0.6667, 0.8333, 0.5602], ["N", 0.5, 0.0, 0.5602], ["N", 0.6667, 0.3333, 0.5602], ["N", 0.8333, 0.6667, 0.5602], ["N", 0.8333, 0.1667, 0.5602], ["Ga", 0.0, 0.5, 0.5161], ["Ga", 0.1667, 0.8333, 0.5161], ["Ga", 0.0, 0.0, 0.5161], ["Ga", 0.1667, 0.3333, 0.5161], ["Ga", 0.3333, 0.6667, 0.5161], ["Ga", 0.3333, 0.1667, 0.5161], ["Ga", 0.5, 0.5, 0.5161], ["Ga", 0.6667, 0.8333, 0.5161], ["Ga", 0.5, 0.0, 0.5161], ["Ga", 0.6667, 0.3333, 0.5161], ["Ga", 0.8333, 0.6667, 0.5161], ["Ga", 0.8333, 0.1667, 0.5161], ["N", 0.1667, 0.6667, 0.5016], ["N", 0.3333, 1.0, 0.5016], ["N", 0.1667, 0.1667, 0.5016], ["N", 0.3333, 0.5, 0.5016], ["N", 0.5, 0.8333, 0.5016], ["N", 0.5, 0.3333, 0.5016], ["N", 0.6667, 0.6667, 0.5016], ["N", 0.8333, 1.0, 0.5016], ["N", 0.6667, 0.1667, 0.5016], ["N", 0.8333, 0.5, 0.5016], ["N", 0.0, 0.8333, 0.5016], ["N", 1.0, 0.3333, 0.5016], ["Ga", 0.1667, 0.6667, 0.4574], ["Ga", 0.3333, 1.0, 0.4574], ["Ga", 0.1667, 0.1667, 0.4574], ["Ga", 0.3333, 0.5, 0.4574], ["Ga", 0.5, 0.8333, 0.4574], ["Ga", 0.5, 0.3333, 0.4574], ["Ga", 0.6667, 0.6667, 0.4574], ["Ga", 0.8333, 1.0, 0.4574], ["Ga", 0.6667, 0.1667, 0.4574], ["Ga", 0.8333, 0.5, 0.4574], ["Ga", 0.0, 0.8333, 0.4574], ["Ga", 1.0, 0.3333, 0.4574], ["N", 0.0, 0.5, 0.443], ["N", 0.1667, 0.8333, 0.443], ["N", 0.0, 0.0, 0.443], ["N", 0.1667, 0.3333, 0.443], ["N", 0.3333, 0.6667, 0.443], ["N", 0.3333, 0.1667, 0.443], ["N", 0.5, 0.5, 0.443], ["N", 0.6667, 0.8333, 0.443], ["N", 0.5, 0.0, 0.443], ["N", 0.6667, 0.3333, 0.443], ["N", 0.8333, 0.6667, 0.443], ["N", 0.8333, 0.1667, 0.443], ["Ga", 0.0, 0.5, 0.3988], ["Ga", 0.1667, 0.8333, 0.3988], ["Ga", 0.0, 0.0, 0.3988], ["Ga", 0.1667, 0.3333, 0.3988], ["Ga", 0.3333, 0.6667, 0.3988], ["Ga", 0.3333, 0.1667, 0.3988], ["Ga", 0.5, 0.5, 0.3988], ["Ga", 0.6667, 0.8333, 0.3988], ["Ga", 0.5, 0.0, 0.3988], ["Ga", 0.6667, 0.3333, 0.3988], ["Ga", 0.8333, 0.6667, 0.3988], ["Ga", 0.8333, 0.1667, 0.3988], ["N", 0.1667, 0.6667, 0.3844], ["N", 0.3333, 1.0, 0.3844], ["N", 0.1667, 0.1667, 0.3844], ["N", 0.3333, 0.5, 0.3844], ["N", 0.5, 0.8333, 0.3844], ["N", 0.5, 0.3333, 0.3844], ["N", 0.6667, 0.6667, 0.3844], ["N", 0.8333, 1.0, 0.3844], ["N", 0.6667, 0.1667, 0.3844], ["N", 0.8333, 0.5, 0.3844], ["N", 0.0, 0.8333, 0.3844], ["N", 1.0, 0.3333, 0.3844], ["H", 0.3333, 1.0, 0.3614], ["H", 0.1667, 0.1667, 0.3614], ["H", 0.3333, 0.5, 0.3614], ["H", 0.5, 0.8333, 0.3614], ["H", 0.6667, 0.6667, 0.3614], ["H", 0.6667, 0.1667, 0.3614], ["H", 0.8333, 0.5, 0.3614], ["H", 0.0, 0.8333, 0.3614], ["H", 1.0, 0.3333, 0.3614], ["Ga", 0.9939, 0.5009, 0.9979], ["Ga", 0.17, 0.8332, 0.9971], ["Ga", 0.0057, 0.0113, 0.9978], ["Ga", 0.1666, 0.3423, 0.0006], ["Ga", 0.3351, 0.6694, 0.0007], ["Ga", 0.3298, 0.1648, 0.0006], ["Ga", 0.4977, 0.5026, 0.0035], ["Ga", 0.671, 0.842, 0.9967], ["Ga", 0.4978, 0.0019, 0.0001], ["Ga", 0.6655, 0.3387, 0.0017], ["Ga", 0.8389, 0.6754, 0.9985], ["Ga", 0.8347, 0.1737, 0.0014], ["N", 0.1643, 0.6643, 0.0134], ["N", 0.3311, 0.9989, 0.0147], ["N", 0.1683, 0.1752, 0.0146], ["N", 0.334, 0.506, 0.0163], ["N", 0.5045, 0.8374, 0.0138], ["N", 0.4973, 0.3339, 0.0157], ["N", 0.6698, 0.6738, 0.0123], ["N", 0.8353, 0.0046, 0.0135], ["N", 0.6647, 0.1698, 0.0139], ["N", 0.8331, 0.5065, 0.0143], ["N", 0.0062, 0.8427, 0.0128], ["N", 0.9981, 0.3396, 0.0153], ["Ga", 0.1658, 0.666, 0.0578], ["Ga", 0.3324, 0.9991, 0.0585], ["Ga", 0.1665, 0.1676, 0.0584], ["Ga", 0.3326, 0.5006, 0.0595], ["Ga", 0.5013, 0.8338, 0.0581], ["Ga", 0.4991, 0.3326, 0.0592], ["Ga", 0.6683, 0.6689, 0.0578], ["Ga", 0.8338, 0.0001, 0.0579], ["Ga", 0.6661, 0.1666, 0.0585], ["Ga", 0.8342, 0.5015, 0.0584], ["Ga", 0.0019, 0.8354, 0.0574], ["Ga", 0.0001, 0.3349, 0.0588], ["N", 0.0, 0.5, 0.0731], ["N", 0.1667, 0.8333, 0.0731], ["N", 0.0, 0.0, 0.0731], ["N", 0.1667, 0.3333, 0.0731], ["N", 0.3333, 0.6667, 0.0731], ["N", 0.3333, 0.1667, 0.0731], ["N", 0.5, 0.5, 0.0731], ["N", 0.6667, 0.8333, 0.0731], ["N", 0.5, 0.0, 0.0731], ["N", 0.6667, 0.3333, 0.0731], ["N", 0.8333, 0.6667, 0.0731], ["N", 0.8333, 0.1667, 0.0731], ["Ga", 0.0, 0.5, 0.1172], ["Ga", 0.1667, 0.8333, 0.1172], ["Ga", 0.0, 0.0, 0.1172], ["Ga", 0.1667, 0.3333, 0.1172], ["Ga", 0.3333, 0.6667, 0.1172], ["Ga", 0.3333, 0.1667, 0.1172], ["Ga", 0.5, 0.5, 0.1172], ["Ga", 0.6667, 0.8333, 0.1172], ["Ga", 0.5, 0.0, 0.1172], ["Ga", 0.6667, 0.3333, 0.1172], ["Ga", 0.8333, 0.6667, 0.1172], ["Ga", 0.8333, 0.1667, 0.1172], ["N", 0.1667, 0.6667, 0.1317], ["N", 0.3333, 1.0, 0.1317], ["N", 0.1667, 0.1667, 0.1317], ["N", 0.3333, 0.5, 0.1317], ["N", 0.5, 0.8333, 0.1317], ["N", 0.5, 0.3333, 0.1317], ["N", 0.6667, 0.6667, 0.1317], ["N", 0.8333, 1.0, 0.1317], ["N", 0.6667, 0.1667, 0.1317], ["N", 0.8333, 0.5, 0.1317], ["N", 0.0, 0.8333, 0.1317], ["N", 1.0, 0.3333, 0.1317], ["Ga", 0.1667, 0.6667, 0.1759], ["Ga", 0.3333, 1.0, 0.1759], ["Ga", 0.1667, 0.1667, 0.1759], ["Ga", 0.3333, 0.5, 0.1759], ["Ga", 0.5, 0.8333, 0.1759], ["Ga", 0.5, 0.3333, 0.1759], ["Ga", 0.6667, 0.6667, 0.1759], ["Ga", 0.8333, 1.0, 0.1759], ["Ga", 0.6667, 0.1667, 0.1759], ["Ga", 0.8333, 0.5, 0.1759], ["Ga", 0.0, 0.8333, 0.1759], ["Ga", 1.0, 0.3333, 0.1759], ["N", 0.0, 0.5, 0.1903], ["N", 0.1667, 0.8333, 0.1903], ["N", 0.0, 0.0, 0.1903], ["N", 0.1667, 0.3333, 0.1903], ["N", 0.3333, 0.6667, 0.1903], ["N", 0.3333, 0.1667, 0.1903], ["N", 0.5, 0.5, 0.1903], ["N", 0.6667, 0.8333, 0.1903], ["N", 0.5, 0.0, 0.1903], ["N", 0.6667, 0.3333, 0.1903], ["N", 0.8333, 0.6667, 0.1903], ["N", 0.8333, 0.1667, 0.1903], ["Ga", 0.0, 0.5, 0.2345], ["Ga", 0.1667, 0.8333, 0.2345], ["Ga", 0.0, 0.0, 0.2345], ["Ga", 0.1667, 0.3333, 0.2345], ["Ga", 0.3333, 0.6667, 0.2345], ["Ga", 0.3333, 0.1667, 0.2345], ["Ga", 0.5, 0.5, 0.2345], ["Ga", 0.6667, 0.8333, 0.2345], ["Ga", 0.5, 0.0, 0.2345], ["Ga", 0.6667, 0.3333, 0.2345], ["Ga", 0.8333, 0.6667, 0.2345], ["Ga", 0.8333, 0.1667, 0.2345], ["N", 0.1667, 0.6667, 0.2489], ["N", 0.3333, 1.0, 0.2489], ["N", 0.1667, 0.1667, 0.2489], ["N", 0.3333, 0.5, 0.2489], ["N", 0.5, 0.8333, 0.2489], ["N", 0.5, 0.3333, 0.2489], ["N", 0.6667, 0.6667, 0.2489], ["N", 0.8333, 1.0, 0.2489], ["N", 0.6667, 0.1667, 0.2489], ["N", 0.8333, 0.5, 0.2489], ["N", 0.0, 0.8333, 0.2489], ["N", 1.0, 0.3333, 0.2489], ["H", 0.3333, 1.0, 0.272], ["H", 0.1667, 0.1667, 0.272], ["H", 0.3333, 0.5, 0.272], ["H", 0.5, 0.8333, 0.272], ["H", 0.6667, 0.6667, 0.272], ["H", 0.6667, 0.1667, 0.272], ["H", 0.8333, 0.5, 0.272], ["H", 0.0, 0.8333, 0.272], ["H", 1.0, 0.3333, 0.272], ["N", 0.9685, 0.7315, 0.7665], ["Ti", 0.8305, 0.9832, 0.697], ["N", 0.6421, 0.1132, 0.8601], ["O", 0.2279, 0.7734, 0.8906], ["O", 0.2862, 0.3264, 0.73], ["O", 0.7669, 0.2996, 0.9031], ["O", 0.3729, 0.085, 0.8914], ["O", 0.5019, 0.5232, 0.6757], ["N", 0.7159, 0.0198, 0.7273], ["O", 0.3035, 0.124, 0.6775], ["O", 0.7914, 0.6104, 0.675], ["N", 0.1939, 0.5117, 0.9064], ["N", 0.4934, 0.0496, 0.7991], ["Ti", 0.8882, 0.6072, 0.8579], ["O", 0.7525, 0.1822, 0.7805], ["Ti", 0.1746, 0.309, 0.8827], ["O", 0.0558, 0.969, 0.794], ["O", 0.7033, 0.8262, 0.6732], ["Ti", 0.3662, 0.532, 0.8336], ["O", 0.842, 0.6718, 0.8167], ["N", 0.0261, 0.0593, 0.9552], ["Ti", 0.1835, 0.107, 0.9309], ["O", 0.957, 0.2945, 0.7307], ["O", 0.706, 0.8791, 0.954], ["Ti", 0.1682, 0.6546, 0.6956], ["Ti", 0.8684, 0.1441, 0.7553], ["Ti", 0.6322, 0.1333, 0.7028], ["O", 0.2432, 0.2026, 0.8157], ["O", 0.188, 0.8243, 0.6759], ["N", 0.0194, 0.8053, 0.8555], ["O", 0.2292, 0.7924, 0.7297], ["Ti", 0.6358, 0.8149, 0.9149], ["Hf", 0.5618, 0.2333, 0.8772], ["O", 0.1951, 0.5469, 0.7258], ["Hf", 0.6286, 0.8195, 0.7513], ["O", 0.6431, 0.3564, 0.9605], ["O", 0.4084, 0.2188, 0.7747], ["Ti", 0.9927, 0.3251, 0.6912], ["O", 0.6781, 0.3984, 0.7806], ["Ti", 0.6763, 0.66, 0.6987], ["N", 0.8876, 0.2021, 0.8355], ["Ti", 0.182, 0.5988, 0.8678], ["O", 0.0348, 0.5003, 0.7854], ["Ti", 0.0326, 0.3917, 0.9349], ["O", 0.4578, 0.4747, 0.9625], ["O", 0.8286, 0.9567, 0.7756], ["Ti", 0.0856, 0.6486, 0.7581], ["Ti", 0.6723, 0.0839, 0.819], ["N", 0.086, 0.919, 0.9096], ["Ti", 0.058, 0.8181, 0.8092], ["O", 0.4741, 0.9747, 0.9589], ["Ti", 0.8184, 0.166, 0.8773], ["O", 0.703, 0.541, 0.7282], ["O", 0.495, 0.256, 0.8383], ["Ti", 0.3951, 0.8454, 0.8016], ["O", 0.8531, 0.2003, 0.9598], ["O", 0.5019, 0.0133, 0.6755], ["O", 0.2014, 0.78, 0.7925], ["O", 0.3622, 0.4856, 0.7946], ["Hf", 0.1683, 0.1566, 0.7011], ["O", 0.9423, 0.4807, 0.9551], ["O", 0.5635, 0.641, 0.8431], ["O", 0.9655, 0.566, 0.7235], ["Ti", 0.0118, 0.3984, 0.8206], ["Ti", 0.4683, 0.3338, 0.9435], ["N", 0.8078, 0.8204, 0.7239], ["Hf", 0.2747, 0.3038, 0.7753], ["O", 0.524, 0.661, 0.7225], ["O", 0.3675, 0.6844, 0.9582], ["N", 0.1618, 0.3274, 0.6781], ["O", 0.7414, 0.7333, 0.8891], ["O", 0.285, 0.3046, 0.9181], ["Ti", 0.7673, 0.4353, 0.9256], ["N", 0.5846, 0.3977, 0.9086], ["O", 0.445, 0.7918, 0.7694], ["Ti", 0.9608, 0.908, 0.751], ["O", 0.5055, 0.6096, 0.912], ["Ti", 0.3605, 0.8328, 0.9367], ["O", 0.9993, 0.0186, 0.6744], ["N", 0.3077, 0.6464, 0.675], ["N", 0.8378, 0.1581, 0.6769], ["O", 0.7156, 0.3014, 0.7299], ["Ti", 0.577, 0.5444, 0.8802], ["Hf", 0.7144, 0.7774, 0.817], ["Ti", 0.0196, 0.7441, 0.9327], ["O", 0.0014, 0.4886, 0.6733], ["N", 0.1672, 0.4014, 0.9604], ["Hf", 0.0336, 0.1209, 0.823], ["O", 0.6112, 0.8965, 0.8163], ["Hf", 0.929, 0.9132, 0.8803], ["O", 0.6876, 0.315, 0.6762], ["Ti", 0.372, 0.1314, 0.8138], ["O", 0.2528, 0.9603, 0.8337], ["N", 0.0941, 0.1278, 0.8696], ["Ti", 0.7915, 0.467, 0.7059], ["Ti", 0.3014, 0.9662, 0.7097], ["O", 0.384, 0.4282, 0.8665], ["O", 0.99, 0.0806, 0.73], ["N", 0.6594, 0.6763, 0.7776], ["Ti", 0.2126, 0.9205, 0.8764], ["O", 0.8753, 0.9358, 0.8379], ["N", 0.4776, 0.0834, 0.7303], ["Ti", 0.3255, 0.5161, 0.9353], ["O", 0.699, 0.4869, 0.8603], ["O", 0.9079, 0.5937, 0.9033], ["Hf", 0.3353, 0.514, 0.7034], ["O", 0.1657, 0.9975, 0.7286], ["Ti", 0.8839, 0.0826, 0.9368], ["Ti", 0.7603, 0.5852, 0.7741], ["O", 0.8711, 0.6943, 0.9571], ["N", 0.7904, 0.9911, 0.8979], ["O", 0.4941, 0.8442, 0.9081], ["N", 0.3295, 0.1538, 0.9576], ["N", 0.1799, 0.7964, 0.955], ["O", 0.3327, 0.6882, 0.8379], ["N", 0.0038, 0.5284, 0.8487], ["Ti", 0.5853, 0.2125, 0.7642], ["N", 0.9897, 0.2409, 0.908], ["O", 0.0637, 0.2393, 0.7844], ["N", 0.1648, 0.4195, 0.8457]]}, "definitions": "The barrier for holes is the channel's valence edge less the insulator's, and that for electrons is the insulator's conduction edge less the channel's. By our own rule, the glass's valence edge passes over one filled level for every 20 anions, which in oxides usually puts it 0.2 to 0.7 eV under the highest, and with nitrogen can put it further. Its conduction edge passes over up to as many empty levels that are spread over fewer than ten atoms.", "run_times": ["r²SCAN and HSE06 on the channel's crystal (4 atoms): 11 s on 16 vCPUs (Intel Xeon).", "melt, quench and vibrations of the glass with PET-MAD, 6 runs (107 atoms): 1,884 to 1,922 s each on 4 vCPUs (AMD EPYC).", "r²SCAN relaxation of the glass in the DFT code, with no result: 953 s on 16 vCPUs (Intel Xeon).", "r²SCAN relaxation of the glass in the DFT code, 5 runs (107 atoms): 453 to 634 s each on 16 vCPUs (Intel Xeon).", "levels of the glass in the DFT code, once with HSE06 and twice with dielectric-dependent PBE0, 5 runs (107 atoms): 403 to 906 s each on 16 vCPUs (AMD EPYC, Intel Xeon).", "melt and quench of the insulator on the channel with PET-MAD, 10 runs (288 atoms): 528 to 2,884 s each on 16 vCPUs (AMD EPYC, Intel Xeon).", "r²SCAN relaxation of the stack in the DFT code, 10 runs (378 atoms): 586 to 856 s each on 16 vCPUs (Intel Xeon)."]}